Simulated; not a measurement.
{"formula": "Na3AgO2", "space_group": "Ibam", "property": "elastic stiffness", "method": {"name": "r²SCAN, from the stresses under strains of about 1% with the atoms relaxed, at 0 K", "program": "dft", "known_error": "In our tests of r²SCAN on semiconductors and insulators without moments, the bulk modulus was typically 6% from the measured one (167 crystals), and the shear modulus 4%, mostly too high (57)."}, "notes": ["The constants are the independent ones, in Voigt's notation, with x along a and y in the plane of a and b.", "The first three moduli are a polycrystal's, as Hill's means of Reuss's and Voigt's bounds, and they give the sound speeds and the Debye temperature. The hydrostatic bulk modulus is a single crystal's, in the limit of zero pressure. The minimum conductivity is Cahill's estimate of what vibrations alone would carry in the same solid fully disordered, at high temperature, and isn't the crystal's.", "An elastically stable crystal can still have unstable vibrations.", "The remaining notes are on the crystal's structure and ground state.", "r²SCAN puts Cu's and Ag's filled d levels too high, so such a compound's gap is typically 0.8 to 1.5 eV too narrow, and can close."], "caution": "The crystal's structure or ground state is in some doubt; see the notes after the results.", "structure": {"cell": {"a": 5.432, "b": 10.843, "c": 5.882}, "sites": [["Na", "4a", 0, 0, 0.25], ["Na", "8g", 0, 0.2604, 0.25], ["Ag", "4d", 0.5, 0, 0], ["O", "8j", 0.2258, 0.1353, 0]], "relaxed_in": "r²SCAN", "starting_structure": "a measured one from the Crystallography Open Database"}, "values": {"bulk_modulus_GPa": 58.4, "shear_modulus_GPa": 31.5, "young_modulus_GPa": 80.0, "poisson_ratio": 0.27, "elastically_stable": true, "elastic_constants_GPa": {"C11": 107, "C12": 37.5, "C13": 32.1, "C22": 111, "C23": 33.8, "C33": 102, "C44": 26.6, "C55": 25.6, "C66": 35.0}, "density_g_per_cm3": 4.0, "hydrostatic_bulk_modulus_GPa": 58.3, "bulk_modulus_bounds_GPa": [58.3, 58.5], "shear_modulus_bounds_GPa": [31.1, 31.8], "universal_anisotropy_index": 0.12, "bulk_over_shear_modulus": 1.86, "young_moduli_along_x_y_z_GPa": [89.3, 91.9, 87.3], "linear_compressibilities_along_x_y_z_per_TPa": [5.65, 5.2, 6.29], "longitudinal_sound_speed_km_per_s": 5.01, "transverse_sound_speed_km_per_s": 2.8, "mean_sound_speed_km_per_s": 3.12, "debye_temperature_K": 382, "minimum_lattice_thermal_conductivity_W_per_m_K": 1.0}, "ground_state": {"method": "r²SCAN", "program": "dft", "energy_above_hull_meV_per_atom": 0, "magnetic_order": "none"}, "notes_on_the_results": {"notes": ["The remaining notes are on the crystal's structure and ground state.", "Learned potentials relaxed some other structures of this formula and put them higher, and DFT didn't calculate them, so one may still be lower."]}, "run_times": {"this_property": ["r²SCAN relaxation in a fixed cell for the elastic constants, 6 runs (12 atoms, 128 k-points, 3 steps): 9 to 16 s each on 16 vCPUs (AMD EPYC), summing to 72 s."]}}